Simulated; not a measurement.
{"formula": "K2MnHf2Te6", "space_group": "C2/m", "property": "magnetic ground state among collinear orders", "method": {"name": "r²SCAN+rVV10", "program": "dft", "known_error": "On insulators without a U in our tests, it told rightly whether a magnet has a net moment or is an antiferromagnet in 124 of 135, missed measured ordered moments by 0.4 μB on average, and gave an order to 9 of 22 that really have none. Its competing phases and elements may have used any of our builds. Put on one zero, their energies agreed within 0.13 meV per atom in nine of ten, but about one magnetic run in fifty ended in another state."}, "notes": ["The moments are spins alone, and a site's is that within a sphere whose radius is about 0.4 of its atom's shortest bond.", "The values with spin–orbit coupling rest on a further run, with no atom moved and the spins started along c. All the others leave it out.", "Without a U, the gap in r²SCAN+rVV10 of a compound with moments on an open d shell can be several times too narrow.", "With spin–orbit coupling a gap in r²SCAN+rVV10 is usually too narrow, so it needn't be nearer the real one than the gap without.", "The nearest spins form triangles, whose three spins can't all be opposed. So a non-collinear order, which this search leaves out, may be lower."], "caution": "Some of these results are doubtful; see the notes after them.", "structure": {"cell": {"a": 7.18, "b": 12.446, "c": 8.594, "beta": 106.08}, "sites": [["K", "4g", 0, 0.1648, 0], ["Mn", "2c", 0, 0, 0.5], ["Hf", "4h", 0, 0.332, 0.5], ["Te", "4i", 0.2749, 0, 0.3012], ["Te", "8j", 0.2353, 0.1667, 0.6991]], "relaxed_in": "r²SCAN+rVV10", "starting_structure": "a calculated one from the Alexandria database"}, "values": {"magnetic_order": "antiferromagnetic", "kind_of_order_is_decided_in_this_method": true, "net_moment_μB_per_formula_unit": 0.0, "site_moments_μB": {"Mn": [4.45, -4.45]}, "with_spin_orbit": {"sizes_of_spin_moments_μB": {"Mn": 4.45}}, "without_it_on_the_same_k_points": {"sizes_of_spin_moments_μB": {"Mn": 4.45}}, "list_of_orders": [{"order": "the ground state's order (spins opposed in 2/3 of the Mn–Mn pairs at 7.18 Å and all at 8.59 Å)", "energy_meV_per_magnetic_atom": -3.9}, {"order": "spins opposed in 2/3 of the Mn–Mn pairs at 7.18 Å and none at 8.59 Å", "energy_meV_per_magnetic_atom": -3.8}, {"order": "spins opposed in none of the Mn–Mn pairs at 7.18 Å and all at 8.59 Å", "energy_meV_per_magnetic_atom": -0.1}, {"order": "parallel spins", "energy_meV_per_magnetic_atom": 0}]}, "ground_state": {"method": "r²SCAN+rVV10", "program": "dft", "energy_above_hull_meV_per_atom": 21}, "notes_on_the_results": {"notes": ["By their coarse meshes of k-points, the list's energies can be several meV off.", "Spins are opposed in 2/3 of the Mn–Mn pairs at 7.18 Å and in all at 8.59 Å. The spins form alternating (1 1 −1) layers, 5.6 Å apart. With its spins parallel, the net moment is 5.00 μB per formula unit, which counts the spin outside the spheres too.", "This is the lowest state found from six collinear starts. The list's distances and energies, per Mn, are from rougher runs with fewer k-points, on the structure relaxed from parallel spins. With the full k-points, and relaxed only where that promised a gain, this state lies 3.4 meV per Mn below parallel spins. Relaxing this order promised next to no gain, so its structure is the one to which the parallel start relaxed.", "The ground state's band edges weren't searched for again with spin–orbit coupling, so its gap with that may be too wide."]}}